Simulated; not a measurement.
{"guest": "Si", "face": "Al₃Ta(110)", "about": "Si on the face and between the atoms under it. That bears on whether it gathers at the face of a growing film of Al3Ta, or is buried in it. The face was cut from the crystal with a = 3.85, c = 8.55 Å, with Al outermost.", "coverage": "1 Si atom in the cell, or 1.4 on each nm²", "method": "Plane-wave PAW DFT in VASP 6.6.1, with its usual datasets at 450 eV. rev-vdW-DF2 made the structures, from the proposals of the learned potential PET-MAD. RPBE, BEEF-vdW and r²SCAN+rVV10 are single points on those, with all lengths scaled to each one's own lattice. The face is an ideal one, in a small cell with no other defect, and energies are electronic unless they say otherwise. The slab is Al42Ta12, 10.8 Å thick with its lowest 18 atoms held, in a cell of 0.70 nm² by 24.4 Å. Its k-mesh is 3×3 for structures and 4×4 shifted for energies, which are extrapolated from a Gaussian smearing of 0.2 eV, and have a dipole correction. The slab's runs have no spin, and each state was tested for a magnet from one start in rev-vdW-DF2. Against rev-vdW-DF2's, lengths are +0.9% in RPBE, +0.2% in BEEF-vdW, -0.5% in r²SCAN+rVV10. A depth is measured from the surface that a ball of radius 4 Å traces as it rolls over the film's nuclei. An atom is on the face where that is negative, shallow down to 2.15 Å, and deep from there to 5 Å.", "search": "PET-MAD relaxed 123 starts of the atom, on the face and under it, and found 6 minima that leave the other atoms on their sites. DFT relaxed the lowest few of each zone, and also started in up to three shallow holes where PET-MAD has no minimum. A zone's state is the lowest that ended there. Any structure in which whole planes of the film had slid was set aside, even if lower, since these values are for the unfaulted film. PET-MAD then tried 21 bands between near minima, and 48 pushes of the atom. A top is the highest saddle that DFT converged on the lowest route that was found between two states, and was followed down on both sides. A route may begin at any site on the face whose depth is less than −0.8 Å, since moves along the face are taken to be easier. A lower state or route may exist, and a hop this near the face needn't have the bulk's barrier. Last, as a test, each buried state with a film atom over 0.6 Å off its clean site was shaken at random, by about 0.08 Å an atom, and relaxed again. One such shake can miss an unstable state.", "known_errors": ["Our check against measurements, mostly quoted ones, had only lone atoms in pure metals, with no halogen and only two on a lattice site. It added the interstitials' zero-point energies. For the deepest H's energy against the enthalpy of solution in the bulk, in 14 cases (H), rev-vdW-DF2 was off by a mean 0.11 eV (24% of their mean size), and by 21% in the changes between them, which met our mark. The first figure is 42% in RPBE, 52% in BEEF-vdW and 23% in r²SCAN+rVV10. For the face's state against the deepest, beside the enthalpy of segregation, in 15 cases (C, S, Si and H), rev-vdW-DF2 was off by a mean 0.29 eV (23% of their mean size), and by 56% in the changes between them, which missed our mark. The first figure is 25% in RPBE, 25% in BEEF-vdW and 30% in r²SCAN+rVV10. Those on a lattice site were off by 0.70 eV (50%) and 0.75 eV (79%), against measurements that we had marked beforehand as weak.", "For the barriers against measured ones, most of which are of diffusion in the bulk and were set beside the inner hop's, in 15 cases (C, H, N and O), rev-vdW-DF2 was off by a mean 0.24 eV (18% of their mean size), and by 34% in the changes between them, which missed our mark. The first figure is 17% in RPBE, 19% in BEEF-vdW and 19% in r²SCAN+rVV10.", "In random samples, the differences between a case's states and tops moved by a mean 0.01 eV (1% of their mean size) and at most 0.10 eV, in 174 cases, with two more k-points each way in rev-vdW-DF2. Lone atoms' formation energies then moved by a mean 0.01 eV (1% of their mean size) and at most 0.14 eV, in 171 cases. The Bader charges' grid wasn't tested.", "Our DFT code, a second code with its own datasets, differed on the energies between states and tops by a mean 0.02 eV (1% of their mean size) and at most 0.14 eV, in 122 cases, and in r²SCAN+rVV10 by a mean 0.02 eV (1% of their mean size) and at most 0.15 eV, in 122 cases. It didn't repeat the formation energies.", "On lattice sites, a larger slab moved those differences in rev-vdW-DF2 by a mean 0.11 eV (13% of their mean size) and at most 0.53 eV, in 18 cases, and the formation energies by a mean 0.09 eV (5% of their mean size) and at most 0.59 eV, in 20 cases.", "Between the atoms, a larger slab moved those differences in rev-vdW-DF2 by a mean 0.08 eV (4% of their mean size) and at most 0.37 eV, in 9 cases, and the formation energies by a mean 0.05 eV (4% of their mean size) and at most 0.20 eV, in 9 cases.", "With three times the starts, on the same potential, 1 of 119 states and 1 of 15 tops were new or over 0.05 eV lower."], "states": {"on the face": {"formation_energy_eV": {"from": "solid Si", "rev-vdW-DF2": 0.62, "RPBE": 0.59, "BEEF-vdW": 0.62, "r²SCAN+rVV10": 0.65, "range": "0.06 eV, 10% of their mean size", "signs": "agree"}, "in_rev-vdW-DF2": {"depth_Å": -1.89, "height_over_the_clean_face's_outermost_atoms_Å": 1.06, "nearest_neighbours_Å": {"Al": [2.47, 2.73, 2.74, 2.74, 2.74]}, "bader_charge_e": -1.23, "largest_move_of_a_film_atom_Å": 0.35, "strain_energy_of_the_film_without_its_guests_on_the_structures_mesh_eV": 0.36, "wavenumbers_cm-1": "58 202 263", "it_and_its_neighbours_Å": "Si 0.00 0.00 1.06; Al 0.00 0.01 -1.40; Al -2.16 -1.34 0.05; Al 2.16 -1.34 0.05; Al -2.16 1.36 0.05; Al 2.16 1.36 0.05"}}, "shallow": "No minimum was found that leaves the other atoms on their sites. DFT's starts there ended 3 with one of the film's atoms moved by over 1.5 Å. The lowest structure at that depth, with one of the film's atoms moved by over 1.5 Å, lies -0.21 eV from the state on the face, in rev-vdW-DF2 on the structures' mesh.", "deep": {"formation_energy_eV": {"from": "solid Si", "rev-vdW-DF2": 3.24, "RPBE": 3.22, "BEEF-vdW": 3.19, "r²SCAN+rVV10": 3.33, "range": "0.14 eV, 4% of their mean size", "signs": "agree"}, "energy_over_that_on_the_face_eV": {"rev-vdW-DF2": 2.62, "RPBE": 2.64, "BEEF-vdW": 2.57, "r²SCAN+rVV10": 2.67, "range": "0.10 eV, 4% of their mean size", "signs": "agree"}, "in_rev-vdW-DF2": {"depth_Å": 3.38, "height_over_the_clean_face's_outermost_atoms_Å": -3.88, "nearest_neighbours_Å": {"Al": [2.31, 2.38, 2.38, 2.39, 2.39], "Ta": [2.73]}, "bader_charge_e": -2.71, "largest_move_of_a_film_atom_Å": 1.11, "strain_energy_of_the_film_without_its_guests_on_the_structures_mesh_eV": 3.62, "wavenumbers_cm-1": "339 360 391", "it_and_its_neighbours_Å": "Si 0.00 0.00 -3.88; Al 2.31 0.00 -3.92; Al -1.06 -1.49 -2.35; Al -1.06 1.49 -2.35; Al -1.04 1.48 -5.44; Al -1.04 -1.48 -5.44; Ta 1.17 0.00 -1.41"}}}, "barriers": {"rates": "By transition-state theory for one atom, at kT/h over the highest in free energy of the top and the two states, with no tunnelling or count of equivalent paths. Only that atom vibrates, harmonically and as in rev-vdW-DF2, with modes under 50 cm⁻¹ raised to that. At a top it has the two modes across its own motion.", "°C": [200, 300, 400], "from the face to the deep state": {"route": "PET-MAD's route has 4 saddles, of which DFT tried the highest 1.", "inward": {"barrier_eV": {"rev-vdW-DF2": 2.97, "RPBE": 3.01, "BEEF-vdW": 3.01, "r²SCAN+rVV10": 3.24, "range": "0.27 eV, 9% of their mean size"}, "rev-vdW-DF2_zero_point_change_to_the_top_eV": 0.01, "rev-vdW-DF2_prefactor_at_300_°C_per_s": "8.5e+11", "log10_rate_constant_per_s": {"rev-vdW-DF2": [-19.9, -14.3, -10.4], "RPBE": [-20.2, -14.6, -10.7], "BEEF-vdW": [-20.3, -14.7, -10.7], "r²SCAN+rVV10": [-22.7, -16.7, -12.5], "range": [2.8, 2.4, 2.1]}}, "outward": {"no_single_barrier_or_rate": "On PET-MAD the route passes a minimum 2.6 eV under this state, at a depth of 2.3 Å, from which it has to climb 2.3 eV. If it is that deep, it would hold the atom, and the top's height wouldn't give the time that this way takes.", "top_over_this_state_eV": {"rev-vdW-DF2": 0.35, "RPBE": 0.37, "BEEF-vdW": 0.44, "r²SCAN+rVV10": 0.57, "range": "0.22 eV, 51% of their mean size"}}, "top_in_rev-vdW-DF2": {"depth_Å": 3.35, "height_over_the_clean_face's_outermost_atoms_Å": -3.54, "nearest_neighbours_Å": {"Al": [2.33, 2.34, 2.38, 2.39, 2.61], "Ta": [2.67, 2.68, 2.71]}, "bader_charge_e": -2.35, "largest_move_of_a_film_atom_Å": 1.03, "strain_energy_of_the_film_without_its_guests_on_the_structures_mesh_eV": 4.02, "wavenumbers_cm-1": "346 394", "it_and_its_neighbours_Å": "Si 0.00 0.00 -3.54; Al -0.62 1.24 -1.65; Al -0.57 1.09 -5.53; Al -0.61 -1.99 -2.37; Al 2.30 -0.46 -3.99; Al -0.52 -1.80 -5.35; Ta -2.61 -0.41 -3.92; Ta 1.55 -0.39 -1.39; Ta 1.54 2.20 -3.93"}, "minima_on_its_two_sides_in_rev-vdW-DF2": {"outer": {"is": "with one of the film's atoms moved by over 1.5 Å", "depth_Å": 2.32, "eV_against_the_top_on_the_structures_mesh": -3.13}, "inner": {"is": "deep", "depth_Å": 3.39, "eV_against_the_top_on_the_structures_mesh": -0.36}}}}, "doubts": ["Some of these results are doubtful; see the notes after them."], "notes_on_the_results": {"doubts": ["The state on the face isn't the lowest that was found. A structure with one of the film's atoms moved by over 1.5 Å lies 0.14 eV lower, in rev-vdW-DF2 on the structures' mesh, and such structures weren't sought for themselves.", "The deep state isn't the lowest that was found. A structure with one of the film's atoms moved by over 1.5 Å lies 2.77 eV lower, in rev-vdW-DF2 on the structures' mesh, and such structures weren't sought for themselves.", "The top before the deep state has a minimum on its outer side that lies 0.18 eV under that side's state, so the barrier from there is that much higher."]}, "run_times": ["rev-vdW-DF2 single points on a crystal at several volumes in VASP, 2 runs (2 to 4 atoms): 395 to 444 s each on 16 vCPUs (AMD EPYC).", "RPBE single points on a crystal at several volumes in VASP, 2 runs (2 to 4 atoms): 23 to 73 s each on 16 vCPUs (AMD EPYC).", "BEEF-vdW single points on a crystal at several volumes in VASP, 2 runs (2 to 4 atoms): 395 to 571 s each on 16 vCPUs (AMD EPYC).", "r²SCAN+rVV10 single points on a crystal at several volumes in VASP, 2 runs (2 to 4 atoms): 232 to 367 s each on 16 vCPUs (AMD EPYC).", "a search with the learned potential PET-MAD, 5 runs (54 to 55 atoms): 22 to 3,346 s each on 16 vCPUs (AMD EPYC).", "rev-vdW-DF2 relaxation of a slab in VASP, with the learned potential PET-MAD choosing the steps, 11 runs (54 to 55 atoms): 312 to 1,810 s each on 16 vCPUs (AMD EPYC, Intel Xeon).", "rev-vdW-DF2 single point on a slab in VASP, with Bader's charges by critic2, 4 runs (54 to 55 atoms): 365 to 421 s each on 16 vCPUs (AMD EPYC, Intel Xeon).", "RPBE, BEEF-vdW and r²SCAN+rVV10 single points on a slab in VASP, 4 runs (54 to 55 atoms): 1,260 to 1,774 s each on 16 vCPUs (AMD EPYC, Intel Xeon).", "rev-vdW-DF2 test for spin in VASP (54 atoms): 876 s on 16 vCPUs (AMD EPYC).", "rev-vdW-DF2 test for spin, force constants of a guest, and single point without it in VASP, 3 runs (55 atoms): 1,250 to 1,964 s each on 16 vCPUs (AMD EPYC, Intel Xeon).", "rev-vdW-DF2 search for a saddle in VASP, with the learned potential PET-MAD choosing the steps (55 atoms): 1,013 s on 16 vCPUs (AMD EPYC).", "rev-vdW-DF2 relaxations from a saddle's two sides in VASP, with the learned potential PET-MAD choosing the steps (55 atoms): 1,829 s on 16 vCPUs (AMD EPYC)."]}